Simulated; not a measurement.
{"formula": "Sr2Pt4SnGe3", "space_group": "P-4m2", "property": "plasma frequency and Fermi velocity", "method": {"name": "r²SCAN", "program": "The DFT code and BoltzTraP2 26.3.1", "known_error": "In our tests on 28 metals, its plasma frequencies missed the measured ones by 13% in the median and were mostly too high, most of all in the magnets Fe and FeSn, at 1.7 and 2.6 times the measured."}, "notes": ["BoltzTraP2 interpolated the bands from 654 irreducible k-points. The sums over the Fermi surface are at 300 K, without spin–orbit coupling. The plasma frequency is Drude's, unscreened. All electrons are taken to have one mean free path λ, which isn't calculated. Correlations that make electrons heavier are left out."], "values": {"plasma_frequency_eV": 4.71, "rms_fermi_velocity_1e5_m_per_s": 6.44, "resistivity_times_mean_free_path_1e-16_ohm_m2": 14.6, "lowest_plasma_frequency_eV": 2.77, "highest_plasma_frequency_eV": 5.43, "resistivity_times_mean_free_path_along_best_axis_1e-16_ohm_m2": 10.8, "resistivity_times_mean_free_path_along_worst_axis_1e-16_ohm_m2": 47.9}, "structure": {"cell": {"a": 4.467, "c": 10.281}, "sites": [["Sr", "2g", 0, 0.5, 0.2443], ["Pt", "1a", 0, 0, 0], ["Pt", "1b", 0.5, 0.5, 0], ["Pt", "2g", 0, 0.5, 0.6375], ["Sn", "1c", 0.5, 0.5, 0.5], ["Ge", "1d", 0, 0, 0.5], ["Ge", "2g", 0, 0.5, 0.8808]], "relaxed_in": "r²SCAN", "starting_structure": "a calculated one from the Alexandria database"}, "ground_state": {"method": "r²SCAN", "program": "dft", "energy_above_hull_meV_per_atom": 26, "magnetic_order": "none"}, "notes_on_the_results": {"notes": ["The plasma frequency is 5.43 eV in the ab plane and 2.77 along c, with a root mean square of 4.71. On their own k-mesh, these sums have 0.42 states per eV and atom at the Fermi level.", "The resistivity times λ is 10.8 × 10⁻¹⁶ Ω m² in the ab plane and 47.9 along c, with a harmonic mean of 14.6."]}, "run_times": {"this_property": ["r²SCAN single point with band energies (10 atoms, 256 k-points, bands at 50 k-points): 27 s on 4 vCPUs (AMD EPYC).", "r²SCAN single point with band energies, 6 runs (10 atoms, 256 k-points): from 18 s (bands at 105 k-points) to 37 s (bands at 320 k-points) on 16 vCPUs (AMD EPYC), summing to 2.9 min.", "BoltzTraP2, band interpolation and Boltzmann transport, 4 runs (10 atoms, 7 bands): from 5 s (50 irreducible k-points) to 7 s (654 irreducible k-points) on 4 vCPUs (AMD EPYC), summing to 22 s.", "Together these used 49 vCPU-minutes."]}}